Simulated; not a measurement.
{"material": "amorphous La₀.₇Y₀.₃O₁.₂₉N₀.₁₄ on 4H-SiC", "family": "amorphous insulators on GaN and silicon carbide", "design": {"channel": "4H-SiC", "host": "La", "guest": "Y", "share": 0.3, "nitrogen": 0.1}, "what": "one periodic stack of amorphous La₀.₇Y₀.₃O₁.₂₉N₀.₁₄ and 4H-SiC(0001), with two interfaces", "formula": "La25Y11C120H24N6O57Si120", "method": "Quenched from the melt with the learned potential PET-MAD, and partly relaxed in r²SCAN with the channel's inner planes held. The barriers use this stack's line-up, HSE06 edges for the channel, and dielectric-dependent PBE0 edges for the vibrating glass. The channel is two mirrored halves, whose backs are capped with hydrogen and face each other across a gap.", "check_against_measurements": {"summary": "Barriers for holes were compared with 18 photoemission values from three groups, mostly of simple oxides on GaN. A change of insulator within one group's values was 0.63 eV off, against 1.03 eV for predicting no change, but among the metal oxides alone it was hardly better than predicting no change. Barriers for electrons failed the same check (1.6 eV off, no better than no change), and oxynitrides, the interface's own dipole and the other properties are unchecked.", "properties": {"barrier for holes": {"bar": "missed, with an error in a change of 0.63 eV, where 0.5 was allowed and predicting no change gives 1.03", "least_change_taken_as_resolved": "0.65 eV"}}, "failed": {"barrier for electrons": "an error in a change of 1.63 eV, against a bar of 0.50 and 1.60 for predicting no change"}}, "known_limit": "Against 12 measured cases on GaN and SiC, ten of this method's conduction edges were within about 0.8 eV, as often high as low. MgO's was about 3 eV too low, and that of an oxide of Al and Ti 1.5 eV too high. So a change in the barrier for electrons between insulators was no better than predicting none.", "caveats": ["By our own rule, a cell is partly crystallised if its cations' strongest Bragg peak is over half a perfect crystal's. Glassy ones have 0.15 to 0.4 of it, and some lie between.", "The hybrid's gaps of these glasses can miss those of real films by about 2 eV either way. Silica's is 9.9 eV against a measured 8.9 (Afanas'ev and Stesmans, 2000), and MgO's barriers on GaN are 2.3 eV for holes and 0.1 for electrons, against a measured 1.2 and 2.8 (Supardan and colleagues, 2019)."], "caution": "Some of these results are doubtful; see the notes after them.", "quench_ps": 13.8, "partly_crystallised": false, "strongest_bragg_peak_of_the_cations": 0.47, "barriers_ev": {"electrons": -0.202, "holes": 0.71}, "r2scan_gap_at_one_k_point_ev": 0.8, "largest_force_left_ev_angstrom": 0.558, "structure_from_learned_potential": {"lattice_angstrom": [[9.228, 5.328, 0.0], [-9.228, 5.328, 0.0], [0.0, 0.0, 46.472]], "sites_fractional": [["Si", 0.9985, 0.4979, 0.5905], ["Si", 0.1715, 0.8379, 0.5914], ["Si", 0.9954, 0.9951, 0.5906], ["Si", 0.1678, 0.3404, 0.5902], ["Si", 0.3321, 0.6697, 0.5855], ["Si", 0.3317, 0.1696, 0.592], ["Si", 0.4993, 0.5018, 0.5903], ["Si", 0.6606, 0.8318, 0.59], ["Si", 0.5042, 0.0062, 0.5915], ["Si", 0.6677, 0.3338, 0.5902], ["Si", 0.8297, 0.6668, 0.5906], ["Si", 0.8394, 0.1655, 0.5893], ["C", 0.164, 0.6668, 0.576], ["C", 0.3368, 0.0059, 0.577], ["C", 0.1641, 0.1681, 0.5779], ["C", 0.3347, 0.5023, 0.5755], ["C", 0.4987, 0.8378, 0.5759], ["C", 0.4991, 0.3342, 0.5772], ["C", 0.6645, 0.6668, 0.5763], ["C", 0.8307, 0.9956, 0.5759], ["C", 0.671, 0.1686, 0.5766], ["C", 0.833, 0.5014, 0.5767], ["C", 1.0, 0.8321, 0.5768], ["C", 0.0017, 0.3353, 0.5756], ["Si", 0.1658, 0.6667, 0.5354], ["Si", 0.3341, 0.0016, 0.5364], ["Si", 0.1661, 0.1665, 0.5364], ["Si", 0.3335, 0.5002, 0.535], ["Si", 0.4998, 0.8346, 0.5353], ["Si", 0.4997, 0.3331, 0.5362], ["Si", 0.6666, 0.6666, 0.5358], ["Si", 0.8329, 0.9989, 0.5356], ["Si", 0.6672, 0.167, 0.536], ["Si", 0.8332, 0.5003, 0.536], ["Si", 0.9999, 0.8331, 0.5362], ["Si", 0.0002, 0.3336, 0.5355], ["C", 0.1667, 0.5, 0.5221], ["C", 0.3333, 0.8333, 0.5221], ["C", 0.1667, 1.0, 0.5221], ["C", 0.3333, 0.3333, 0.5221], ["C", 0.5, 0.6667, 0.5221], ["C", 0.5, 0.1667, 0.5221], ["C", 0.6667, 0.5, 0.5221], ["C", 0.8333, 0.8333, 0.5221], ["C", 0.6667, 1.0, 0.5221], ["C", 0.8333, 0.3333, 0.5221], ["C", 0.0, 0.6667, 0.5221], ["C", 0.0, 0.1667, 0.5221], ["Si", 0.1667, 0.5, 0.4813], ["Si", 0.3333, 0.8333, 0.4813], ["Si", 0.1667, 1.0, 0.4813], ["Si", 0.3333, 0.3333, 0.4813], ["Si", 0.5, 0.6667, 0.4813], ["Si", 0.5, 0.1667, 0.4813], ["Si", 0.6667, 0.5, 0.4813], ["Si", 0.8333, 0.8333, 0.4813], ["Si", 0.6667, 1.0, 0.4813], ["Si", 0.8333, 0.3333, 0.4813], ["Si", 0.0, 0.6667, 0.4813], ["Si", 0.0, 0.1667, 0.4813], ["C", 0.1667, 0.6667, 0.4678], ["C", 0.3333, 0.0, 0.4678], ["C", 0.1667, 0.1667, 0.4678], ["C", 0.3333, 0.5, 0.4678], ["C", 0.5, 0.8333, 0.4678], ["C", 0.5, 0.3333, 0.4678], ["C", 0.6667, 0.6667, 0.4678], ["C", 0.8333, 0.0, 0.4678], ["C", 0.6667, 0.1667, 0.4678], ["C", 0.8333, 0.5, 0.4678], ["C", 0.0, 0.8333, 0.4678], ["C", 0.0, 0.3333, 0.4678], ["Si", 0.1667, 0.6667, 0.4271], ["Si", 0.3333, 0.0, 0.4271], ["Si", 0.1667, 0.1667, 0.4271], ["Si", 0.3333, 0.5, 0.4271], ["Si", 0.5, 0.8333, 0.4271], ["Si", 0.5, 0.3333, 0.4271], ["Si", 0.6667, 0.6667, 0.4271], ["Si", 0.8333, 0.0, 0.4271], ["Si", 0.6667, 0.1667, 0.4271], ["Si", 0.8333, 0.5, 0.4271], ["Si", 0.0, 0.8333, 0.4271], ["Si", 0.0, 0.3333, 0.4271], ["C", 1.0, 0.5, 0.4137], ["C", 0.1667, 0.8333, 0.4137], ["C", 0.0, 0.0, 0.4137], ["C", 0.1667, 0.3333, 0.4137], ["C", 0.3333, 0.6667, 0.4137], ["C", 0.3333, 0.1667, 0.4137], ["C", 0.5, 0.5, 0.4137], ["C", 0.6667, 0.8333, 0.4137], ["C", 0.5, 1.0, 0.4137], ["C", 0.6667, 0.3333, 0.4137], ["C", 0.8333, 0.6667, 0.4137], ["C", 0.8333, 0.1667, 0.4137], ["Si", 1.0, 0.5, 0.373], ["Si", 0.1667, 0.8333, 0.373], ["Si", 0.0, 0.0, 0.373], ["Si", 0.1667, 0.3333, 0.373], ["Si", 0.3333, 0.6667, 0.373], ["Si", 0.3333, 0.1667, 0.373], ["Si", 0.5, 0.5, 0.373], ["Si", 0.6667, 0.8333, 0.373], ["Si", 0.5, 1.0, 0.373], ["Si", 0.6667, 0.3333, 0.373], ["Si", 0.8333, 0.6667, 0.373], ["Si", 0.8333, 0.1667, 0.373], ["C", 0.1667, 0.6667, 0.3594], ["C", 0.3333, 0.0, 0.3594], ["C", 0.1667, 0.1667, 0.3594], ["C", 0.3333, 0.5, 0.3594], ["C", 0.5, 0.8333, 0.3594], ["C", 0.5, 0.3333, 0.3594], ["C", 0.6667, 0.6667, 0.3594], ["C", 0.8333, 0.0, 0.3594], ["C", 0.6667, 0.1667, 0.3594], ["C", 0.8333, 0.5, 0.3594], ["C", 0.0, 0.8333, 0.3594], ["C", 0.0, 0.3333, 0.3594], ["H", 0.1667, 0.6667, 0.3364], ["H", 0.3333, 0.0, 0.3364], ["H", 0.1667, 0.1667, 0.3364], ["H", 0.3333, 0.5, 0.3364], ["H", 0.5, 0.8333, 0.3364], ["H", 0.5, 0.3333, 0.3364], ["H", 0.6667, 0.6667, 0.3364], ["H", 0.8333, 0.0, 0.3364], ["H", 0.6667, 0.1667, 0.3364], ["H", 0.8333, 0.5, 0.3364], ["H", 0.0, 0.8333, 0.3364], ["H", 0.0, 0.3333, 0.3364], ["Si", 0.9965, 0.4966, 0.9991], ["Si", 0.1744, 0.8407, 0.9989], ["Si", 0.003, 0.9986, 0.0109], ["Si", 0.1576, 0.3265, 0.0003], ["Si", 0.33, 0.6619, 0.9952], ["Si", 0.3316, 0.1702, 0.0018], ["Si", 0.497, 0.4984, 0.9993], ["Si", 0.6675, 0.828, 0.9984], ["Si", 0.5022, 0.0028, 0.9995], ["Si", 0.6665, 0.3366, 0.9985], ["Si", 0.8452, 0.6785, 0.9977], ["Si", 0.8313, 0.1641, 0.9971], ["C", 0.1669, 0.6674, 0.0115], ["C", 0.337, 0.004, 0.0138], ["C", 0.1666, 0.1687, 0.0162], ["C", 0.3287, 0.4967, 0.0123], ["C", 0.5002, 0.8314, 0.0113], ["C", 0.5008, 0.335, 0.0136], ["C", 0.6684, 0.6652, 0.0125], ["C", 0.8328, 0.9973, 0.0131], ["C", 0.6684, 0.1691, 0.0125], ["C", 0.8335, 0.5035, 0.0124], ["C", 0.008, 0.8345, 0.0153], ["C", 0.995, 0.33, 0.0134], ["Si", 0.1673, 0.6668, 0.0529], ["Si", 0.3344, 0.0004, 0.0542], ["Si", 0.1675, 0.168, 0.0561], ["Si", 0.3324, 0.5002, 0.0533], ["Si", 0.4994, 0.832, 0.0529], ["Si", 0.5011, 0.3341, 0.0541], ["Si", 0.6666, 0.6659, 0.0534], ["Si", 0.8319, 0.9997, 0.0547], ["Si", 0.6674, 0.1678, 0.0534], ["Si", 0.8329, 0.5005, 0.0533], ["Si", 0.0013, 0.8319, 0.0555], ["Si", 0.9987, 0.3331, 0.0538], ["C", 0.1667, 0.5, 0.0676], ["C", 0.3333, 0.8333, 0.0676], ["C", 0.1667, 1.0, 0.0676], ["C", 0.3333, 0.3333, 0.0676], ["C", 0.5, 0.6667, 0.0676], ["C", 0.5, 0.1667, 0.0676], ["C", 0.6667, 0.5, 0.0676], ["C", 0.8333, 0.8333, 0.0676], ["C", 0.6667, 1.0, 0.0676], ["C", 0.8333, 0.3333, 0.0676], ["C", 0.0, 0.6667, 0.0676], ["C", 0.0, 0.1667, 0.0676], ["Si", 0.1667, 0.5, 0.1084], ["Si", 0.3333, 0.8333, 0.1084], ["Si", 0.1667, 1.0, 0.1084], ["Si", 0.3333, 0.3333, 0.1084], ["Si", 0.5, 0.6667, 0.1084], ["Si", 0.5, 0.1667, 0.1084], ["Si", 0.6667, 0.5, 0.1084], ["Si", 0.8333, 0.8333, 0.1084], ["Si", 0.6667, 1.0, 0.1084], ["Si", 0.8333, 0.3333, 0.1084], ["Si", 0.0, 0.6667, 0.1084], ["Si", 0.0, 0.1667, 0.1084], ["C", 0.1667, 0.6667, 0.1219], ["C", 0.3333, 0.0, 0.1219], ["C", 0.1667, 0.1667, 0.1219], ["C", 0.3333, 0.5, 0.1219], ["C", 0.5, 0.8333, 0.1219], ["C", 0.5, 0.3333, 0.1219], ["C", 0.6667, 0.6667, 0.1219], ["C", 0.8333, 0.0, 0.1219], ["C", 0.6667, 0.1667, 0.1219], ["C", 0.8333, 0.5, 0.1219], ["C", 0.0, 0.8333, 0.1219], ["C", 0.0, 0.3333, 0.1219], ["Si", 0.1667, 0.6667, 0.1626], ["Si", 0.3333, 0.0, 0.1626], ["Si", 0.1667, 0.1667, 0.1626], ["Si", 0.3333, 0.5, 0.1626], ["Si", 0.5, 0.8333, 0.1626], ["Si", 0.5, 0.3333, 0.1626], ["Si", 0.6667, 0.6667, 0.1626], ["Si", 0.8333, 0.0, 0.1626], ["Si", 0.6667, 0.1667, 0.1626], ["Si", 0.8333, 0.5, 0.1626], ["Si", 0.0, 0.8333, 0.1626], ["Si", 0.0, 0.3333, 0.1626], ["C", 1.0, 0.5, 0.176], ["C", 0.1667, 0.8333, 0.176], ["C", 0.0, 0.0, 0.176], ["C", 0.1667, 0.3333, 0.176], ["C", 0.3333, 0.6667, 0.176], ["C", 0.3333, 0.1667, 0.176], ["C", 0.5, 0.5, 0.176], ["C", 0.6667, 0.8333, 0.176], ["C", 0.5, 1.0, 0.176], ["C", 0.6667, 0.3333, 0.176], ["C", 0.8333, 0.6667, 0.176], ["C", 0.8333, 0.1667, 0.176], ["Si", 1.0, 0.5, 0.2167], ["Si", 0.1667, 0.8333, 0.2167], ["Si", 0.0, 0.0, 0.2167], ["Si", 0.1667, 0.3333, 0.2167], ["Si", 0.3333, 0.6667, 0.2167], ["Si", 0.3333, 0.1667, 0.2167], ["Si", 0.5, 0.5, 0.2167], ["Si", 0.6667, 0.8333, 0.2167], ["Si", 0.5, 1.0, 0.2167], ["Si", 0.6667, 0.3333, 0.2167], ["Si", 0.8333, 0.6667, 0.2167], ["Si", 0.8333, 0.1667, 0.2167], ["C", 0.1667, 0.6667, 0.2303], ["C", 0.3333, 0.0, 0.2303], ["C", 0.1667, 0.1667, 0.2303], ["C", 0.3333, 0.5, 0.2303], ["C", 0.5, 0.8333, 0.2303], ["C", 0.5, 0.3333, 0.2303], ["C", 0.6667, 0.6667, 0.2303], ["C", 0.8333, 0.0, 0.2303], ["C", 0.6667, 0.1667, 0.2303], ["C", 0.8333, 0.5, 0.2303], ["C", 0.0, 0.8333, 0.2303], ["C", 0.0, 0.3333, 0.2303], ["H", 0.1667, 0.6667, 0.2533], ["H", 0.3333, 0.0, 0.2533], ["H", 0.1667, 0.1667, 0.2533], ["H", 0.3333, 0.5, 0.2533], ["H", 0.5, 0.8333, 0.2533], ["H", 0.5, 0.3333, 0.2533], ["H", 0.6667, 0.6667, 0.2533], ["H", 0.8333, 0.0, 0.2533], ["H", 0.6667, 0.1667, 0.2533], ["H", 0.8333, 0.5, 0.2533], ["H", 0.0, 0.8333, 0.2533], ["H", 0.0, 0.3333, 0.2533], ["O", 0.5016, 0.0095, 0.9642], ["O", 0.4888, 0.4942, 0.9641], ["Y", 0.5565, 0.6797, 0.8521], ["O", 0.8684, 0.0449, 0.6843], ["O", 0.816, 0.5491, 0.7364], ["O", 0.3918, 0.4374, 0.8484], ["O", 0.5645, 0.6574, 0.7995], ["N", 0.1201, 0.7421, 0.747], ["Y", 0.8275, 0.0813, 0.7294], ["La", 0.1139, 0.1796, 0.6576], ["O", 0.9967, 0.4931, 0.6253], ["O", 0.2022, 0.6986, 0.686], ["Y", 0.7843, 0.8407, 0.7925], ["O", 0.1841, 0.3674, 0.6251], ["La", 0.1722, 0.4923, 0.858], ["Y", 0.0002, 0.5449, 0.7116], ["La", 0.1112, 0.6668, 0.9322], ["O", 0.9833, 0.4791, 0.9641], ["O", 0.8615, 0.5265, 0.9076], ["N", 0.6826, 0.1513, 0.8412], ["O", 0.3649, 0.7111, 0.8406], ["O", 0.3767, 0.8774, 0.7864], ["O", 0.3449, 0.1515, 0.7706], ["O", 0.0259, 0.45, 0.7932], ["N", 0.8276, 0.1405, 0.9609], ["Y", 0.0439, 0.2556, 0.7893], ["O", 0.6683, 0.3331, 0.6253], ["O", 0.9533, 0.7812, 0.798], ["La", 0.5654, 0.3609, 0.8747], ["O", 0.0527, 0.237, 0.8376], ["O", 0.9833, 0.9831, 0.6258], ["O", 0.3965, 0.174, 0.836], ["O", 0.8782, 0.3084, 0.7198], ["O", 0.6068, 0.0622, 0.7392], ["La", 0.6099, 0.6388, 0.7262], ["O", 0.9252, 0.7766, 0.6836], ["O", 0.3081, 0.1801, 0.9679], ["O", 0.9846, 0.0699, 0.8996], ["Y", 0.7928, 0.843, 0.656], ["La", 0.4759, 0.3687, 0.8024], ["Y", 0.0041, 0.6715, 0.6506], ["La", 0.2147, 0.9533, 0.7993], ["O", 0.5707, 0.2017, 0.6838], ["Y", 0.8234, 0.3742, 0.8251], ["O", 0.2615, 0.3947, 0.685], ["O", 0.7083, 0.4909, 0.8345], ["La", 0.9086, 0.7075, 0.8584], ["O", 0.6973, 0.3352, 0.782], ["N", 0.8813, 0.724, 0.9625], ["O", 0.4208, 0.6836, 0.7409], ["La", 0.3331, 0.6324, 0.7887], ["O", 0.7969, 0.8531, 0.7436], ["O", 0.7873, 0.8446, 0.8404], ["O", 0.5897, 0.8741, 0.8815], ["O", 0.8141, 0.0624, 0.7877], ["La", 0.3512, 0.5841, 0.6541], ["O", 0.3494, 0.2797, 0.9052], ["Y", 0.2901, 0.4274, 0.9365], ["O", 0.142, 0.9249, 0.8509], ["Y", 0.663, 0.3006, 0.7285], ["La", 0.8071, 0.3001, 0.9299], ["O", 0.639, 0.8217, 0.6244], ["O", 0.6623, 0.3415, 0.9629], ["O", 0.0435, 0.1441, 0.7473], ["O", 0.1877, 0.8637, 0.9641], ["La", 0.1946, 0.1604, 0.8654], ["La", 0.5173, 0.847, 0.9329], ["O", 0.8181, 0.6651, 0.6262], ["La", 0.4354, 0.955, 0.8628], ["N", 0.1856, 0.8404, 0.6272], ["La", 0.3572, 0.8464, 0.7287], ["La", 0.818, 0.0541, 0.8612], ["La", 0.7789, 0.24, 0.6588], ["La", 0.6002, 0.4361, 0.6617], ["O", 0.8401, 0.4744, 0.6773], ["O", 0.5876, 0.6606, 0.6785], ["O", 0.999, 0.5553, 0.849], ["Y", 0.9348, 0.5934, 0.7753], ["O", 0.3242, 0.8673, 0.9071], ["O", 0.3264, 0.1757, 0.6277], ["O", 0.8643, 0.1643, 0.6235], ["O", 0.2089, 0.0787, 0.6957], ["O", 0.5792, 0.1769, 0.9024], ["La", 0.0235, 0.8925, 0.7235], ["La", 0.603, 0.0823, 0.7903], ["O", 0.5197, 0.0177, 0.6264], ["O", 0.6847, 0.8303, 0.963], ["La", 0.7005, 0.5738, 0.9357], ["O", 0.5253, 0.3975, 0.718], ["N", 0.3253, 0.6512, 0.9581], ["La", 0.377, 0.0887, 0.9334], ["O", 0.1321, 0.2889, 0.9659], ["O", 0.1657, 0.4813, 0.9055], ["La", 0.9429, 0.0185, 0.9474], ["O", 0.6586, 0.6143, 0.8861], ["La", 0.3504, 0.012, 0.658], ["O", 0.4885, 0.5028, 0.6254], ["O", 0.2805, 0.3897, 0.7795], ["La", 0.2802, 0.2759, 0.73]]}, "structure_after_r2scan": {"lattice_angstrom": [[9.228, 5.328, 0.0], [-9.228, 5.328, 0.0], [0.0, 0.0, 46.472]], "sites_fractional": [["Si", 0.9991, 0.4966, 0.5898], ["Si", 0.1678, 0.834, 0.5918], ["Si", 0.9934, 0.9929, 0.5907], ["Si", 0.1652, 0.3365, 0.5896], ["Si", 0.3317, 0.6695, 0.5806], ["Si", 0.3289, 0.1681, 0.5916], ["Si", 0.5012, 0.5002, 0.5906], ["Si", 0.6608, 0.8303, 0.5897], ["Si", 0.5025, 0.0056, 0.5915], ["Si", 0.668, 0.3332, 0.5904], ["Si", 0.8308, 0.6646, 0.5906], ["Si", 0.84, 0.1663, 0.5895], ["C", 0.1637, 0.6663, 0.5756], ["C", 0.3343, 0.0031, 0.5776], ["C", 0.1621, 0.1658, 0.5775], ["C", 0.3349, 0.5017, 0.5761], ["C", 0.4987, 0.8374, 0.5759], ["C", 0.4986, 0.3326, 0.5773], ["C", 0.6652, 0.6658, 0.5764], ["C", 0.8298, 0.9957, 0.5761], ["C", 0.6703, 0.1674, 0.577], ["C", 0.8331, 0.4998, 0.5766], ["C", 0.9992, 0.831, 0.5769], ["C", 0.0012, 0.334, 0.5753], ["Si", 0.1653, 0.6667, 0.5347], ["Si", 0.3336, 0.0013, 0.5366], ["Si", 0.165, 0.1656, 0.5363], ["Si", 0.3337, 0.4997, 0.5346], ["Si", 0.5004, 0.8352, 0.5347], ["Si", 0.5001, 0.333, 0.5363], ["Si", 0.6672, 0.6664, 0.5359], ["Si", 0.833, 0.9988, 0.5358], ["Si", 0.6671, 0.1671, 0.5362], ["Si", 0.833, 0.4997, 0.536], ["Si", 0.9999, 0.8332, 0.5363], ["Si", 0.9996, 0.3329, 0.5354], ["C", 0.1667, 0.5, 0.5221], ["C", 0.3333, 0.8333, 0.5221], ["C", 0.1667, 1.0, 0.5221], ["C", 0.3333, 0.3333, 0.5221], ["C", 0.5, 0.6667, 0.5221], ["C", 0.5, 0.1667, 0.5221], ["C", 0.6667, 0.5, 0.5221], ["C", 0.8333, 0.8333, 0.5221], ["C", 0.6667, 1.0, 0.5221], ["C", 0.8333, 0.3333, 0.5221], ["C", 0.0, 0.6667, 0.5221], ["C", 0.0, 0.1667, 0.5221], ["Si", 0.1667, 0.5, 0.4813], ["Si", 0.3333, 0.8333, 0.4813], ["Si", 0.1667, 1.0, 0.4813], ["Si", 0.3333, 0.3333, 0.4813], ["Si", 0.5, 0.6667, 0.4813], ["Si", 0.5, 0.1667, 0.4813], ["Si", 0.6667, 0.5, 0.4813], ["Si", 0.8333, 0.8333, 0.4813], ["Si", 0.6667, 1.0, 0.4813], ["Si", 0.8333, 0.3333, 0.4813], ["Si", 0.0, 0.6667, 0.4813], ["Si", 0.0, 0.1667, 0.4813], ["C", 0.1667, 0.6667, 0.4678], ["C", 0.3333, 0.0, 0.4678], ["C", 0.1667, 0.1667, 0.4678], ["C", 0.3333, 0.5, 0.4678], ["C", 0.5, 0.8333, 0.4678], ["C", 0.5, 0.3333, 0.4678], ["C", 0.6667, 0.6667, 0.4678], ["C", 0.8333, 0.0, 0.4678], ["C", 0.6667, 0.1667, 0.4678], ["C", 0.8333, 0.5, 0.4678], ["C", 0.0, 0.8333, 0.4678], ["C", 0.0, 0.3333, 0.4678], ["Si", 0.1667, 0.6667, 0.4271], ["Si", 0.3333, 0.0, 0.4271], ["Si", 0.1667, 0.1667, 0.4271], ["Si", 0.3333, 0.5, 0.4271], ["Si", 0.5, 0.8333, 0.4271], ["Si", 0.5, 0.3333, 0.4271], ["Si", 0.6667, 0.6667, 0.4271], ["Si", 0.8333, 0.0, 0.4271], ["Si", 0.6667, 0.1667, 0.4271], ["Si", 0.8333, 0.5, 0.4271], ["Si", 0.0, 0.8333, 0.4271], ["Si", 0.0, 0.3333, 0.4271], ["C", 1.0, 0.5, 0.4137], ["C", 0.1667, 0.8333, 0.4137], ["C", 0.0, 0.0, 0.4137], ["C", 0.1667, 0.3333, 0.4137], ["C", 0.3333, 0.6667, 0.4137], ["C", 0.3333, 0.1667, 0.4137], ["C", 0.5, 0.5, 0.4137], ["C", 0.6667, 0.8333, 0.4137], ["C", 0.5, 1.0, 0.4137], ["C", 0.6667, 0.3333, 0.4137], ["C", 0.8333, 0.6667, 0.4137], ["C", 0.8333, 0.1667, 0.4137], ["Si", 1.0, 0.5, 0.373], ["Si", 0.1667, 0.8333, 0.373], ["Si", 0.0, 0.0, 0.373], ["Si", 0.1667, 0.3333, 0.373], ["Si", 0.3333, 0.6667, 0.373], ["Si", 0.3333, 0.1667, 0.373], ["Si", 0.5, 0.5, 0.373], ["Si", 0.6667, 0.8333, 0.373], ["Si", 0.5, 1.0, 0.373], ["Si", 0.6667, 0.3333, 0.373], ["Si", 0.8333, 0.6667, 0.373], ["Si", 0.8333, 0.1667, 0.373], ["C", 0.1667, 0.6667, 0.3594], ["C", 0.3333, 0.0, 0.3594], ["C", 0.1667, 0.1667, 0.3594], ["C", 0.3333, 0.5, 0.3594], ["C", 0.5, 0.8333, 0.3594], ["C", 0.5, 0.3333, 0.3594], ["C", 0.6667, 0.6667, 0.3594], ["C", 0.8333, 0.0, 0.3594], ["C", 0.6667, 0.1667, 0.3594], ["C", 0.8333, 0.5, 0.3594], ["C", 0.0, 0.8333, 0.3594], ["C", 0.0, 0.3333, 0.3594], ["H", 0.1667, 0.6667, 0.3364], ["H", 0.3333, 0.0, 0.3364], ["H", 0.1667, 0.1667, 0.3364], ["H", 0.3333, 0.5, 0.3364], ["H", 0.5, 0.8333, 0.3364], ["H", 0.5, 0.3333, 0.3364], ["H", 0.6667, 0.6667, 0.3364], ["H", 0.8333, 0.0, 0.3364], ["H", 0.6667, 0.1667, 0.3364], ["H", 0.8333, 0.5, 0.3364], ["H", 0.0, 0.8333, 0.3364], ["H", 0.0, 0.3333, 0.3364], ["Si", 0.9964, 0.4983, 0.9992], ["Si", 0.1738, 0.8432, 0.9993], ["Si", 0.0016, 0.9986, 0.0114], ["Si", 0.1577, 0.3272, 0.0005], ["Si", 0.3301, 0.6617, 0.9949], ["Si", 0.3315, 0.1697, 0.0013], ["Si", 0.4968, 0.4978, 0.9987], ["Si", 0.6668, 0.8284, 0.9985], ["Si", 0.5019, 0.0004, 0.9996], ["Si", 0.6672, 0.335, 0.9986], ["Si", 0.8415, 0.6759, 0.9977], ["Si", 0.8314, 0.1658, 0.9971], ["C", 0.167, 0.6686, 0.0111], ["C", 0.3376, 0.0046, 0.0139], ["C", 0.1657, 0.1678, 0.0158], ["C", 0.3291, 0.4967, 0.0119], ["C", 0.4994, 0.8302, 0.0115], ["C", 0.5008, 0.3348, 0.0132], ["C", 0.6669, 0.6649, 0.0123], ["C", 0.8325, 0.9984, 0.0129], ["C", 0.6678, 0.1675, 0.0125], ["C", 0.8331, 0.5027, 0.0126], ["C", 0.005, 0.8342, 0.015], ["C", 0.9957, 0.3318, 0.0133], ["Si", 0.1676, 0.6671, 0.0528], ["Si", 0.3348, 0.0007, 0.0541], ["Si", 0.1676, 0.1679, 0.056], ["Si", 0.3324, 0.5003, 0.0531], ["Si", 0.4989, 0.8313, 0.0529], ["Si", 0.5011, 0.3339, 0.0538], ["Si", 0.6658, 0.6653, 0.0532], ["Si", 0.8318, 0.9999, 0.0548], ["Si", 0.6674, 0.1677, 0.0534], ["Si", 0.8326, 0.5003, 0.0533], ["Si", 0.0008, 0.8318, 0.0555], ["Si", 0.9986, 0.3334, 0.0537], ["C", 0.1667, 0.5, 0.0676], ["C", 0.3333, 0.8333, 0.0676], ["C", 0.1667, 1.0, 0.0676], ["C", 0.3333, 0.3333, 0.0676], ["C", 0.5, 0.6667, 0.0676], ["C", 0.5, 0.1667, 0.0676], ["C", 0.6667, 0.5, 0.0676], ["C", 0.8333, 0.8333, 0.0676], ["C", 0.6667, 1.0, 0.0676], ["C", 0.8333, 0.3333, 0.0676], ["C", 0.0, 0.6667, 0.0676], ["C", 0.0, 0.1667, 0.0676], ["Si", 0.1667, 0.5, 0.1084], ["Si", 0.3333, 0.8333, 0.1084], ["Si", 0.1667, 1.0, 0.1084], ["Si", 0.3333, 0.3333, 0.1084], ["Si", 0.5, 0.6667, 0.1084], ["Si", 0.5, 0.1667, 0.1084], ["Si", 0.6667, 0.5, 0.1084], ["Si", 0.8333, 0.8333, 0.1084], ["Si", 0.6667, 1.0, 0.1084], ["Si", 0.8333, 0.3333, 0.1084], ["Si", 0.0, 0.6667, 0.1084], ["Si", 0.0, 0.1667, 0.1084], ["C", 0.1667, 0.6667, 0.1219], ["C", 0.3333, 0.0, 0.1219], ["C", 0.1667, 0.1667, 0.1219], ["C", 0.3333, 0.5, 0.1219], ["C", 0.5, 0.8333, 0.1219], ["C", 0.5, 0.3333, 0.1219], ["C", 0.6667, 0.6667, 0.1219], ["C", 0.8333, 0.0, 0.1219], ["C", 0.6667, 0.1667, 0.1219], ["C", 0.8333, 0.5, 0.1219], ["C", 0.0, 0.8333, 0.1219], ["C", 0.0, 0.3333, 0.1219], ["Si", 0.1667, 0.6667, 0.1626], ["Si", 0.3333, 0.0, 0.1626], ["Si", 0.1667, 0.1667, 0.1626], ["Si", 0.3333, 0.5, 0.1626], ["Si", 0.5, 0.8333, 0.1626], ["Si", 0.5, 0.3333, 0.1626], ["Si", 0.6667, 0.6667, 0.1626], ["Si", 0.8333, 0.0, 0.1626], ["Si", 0.6667, 0.1667, 0.1626], ["Si", 0.8333, 0.5, 0.1626], ["Si", 0.0, 0.8333, 0.1626], ["Si", 0.0, 0.3333, 0.1626], ["C", 1.0, 0.5, 0.176], ["C", 0.1667, 0.8333, 0.176], ["C", 0.0, 0.0, 0.176], ["C", 0.1667, 0.3333, 0.176], ["C", 0.3333, 0.6667, 0.176], ["C", 0.3333, 0.1667, 0.176], ["C", 0.5, 0.5, 0.176], ["C", 0.6667, 0.8333, 0.176], ["C", 0.5, 1.0, 0.176], ["C", 0.6667, 0.3333, 0.176], ["C", 0.8333, 0.6667, 0.176], ["C", 0.8333, 0.1667, 0.176], ["Si", 1.0, 0.5, 0.2167], ["Si", 0.1667, 0.8333, 0.2167], ["Si", 0.0, 0.0, 0.2167], ["Si", 0.1667, 0.3333, 0.2167], ["Si", 0.3333, 0.6667, 0.2167], ["Si", 0.3333, 0.1667, 0.2167], ["Si", 0.5, 0.5, 0.2167], ["Si", 0.6667, 0.8333, 0.2167], ["Si", 0.5, 1.0, 0.2167], ["Si", 0.6667, 0.3333, 0.2167], ["Si", 0.8333, 0.6667, 0.2167], ["Si", 0.8333, 0.1667, 0.2167], ["C", 0.1667, 0.6667, 0.2303], ["C", 0.3333, 0.0, 0.2303], ["C", 0.1667, 0.1667, 0.2303], ["C", 0.3333, 0.5, 0.2303], ["C", 0.5, 0.8333, 0.2303], ["C", 0.5, 0.3333, 0.2303], ["C", 0.6667, 0.6667, 0.2303], ["C", 0.8333, 0.0, 0.2303], ["C", 0.6667, 0.1667, 0.2303], ["C", 0.8333, 0.5, 0.2303], ["C", 0.0, 0.8333, 0.2303], ["C", 0.0, 0.3333, 0.2303], ["H", 0.1667, 0.6667, 0.2533], ["H", 0.3333, 0.0, 0.2533], ["H", 0.1667, 0.1667, 0.2533], ["H", 0.3333, 0.5, 0.2533], ["H", 0.5, 0.8333, 0.2533], ["H", 0.5, 0.3333, 0.2533], ["H", 0.6667, 0.6667, 0.2533], ["H", 0.8333, 0.0, 0.2533], ["H", 0.6667, 0.1667, 0.2533], ["H", 0.8333, 0.5, 0.2533], ["H", 0.0, 0.8333, 0.2533], ["H", 0.0, 0.3333, 0.2533], ["O", 0.5011, 0.9993, 0.9643], ["O", 0.4892, 0.4932, 0.9632], ["Y", 0.5346, 0.6542, 0.8497], ["O", 0.8515, 0.0345, 0.6826], ["O", 0.8522, 0.5397, 0.7329], ["O", 0.3693, 0.4182, 0.8455], ["O", 0.5382, 0.6332, 0.7964], ["N", 0.1367, 0.7056, 0.7525], ["Y", 0.81, 0.0526, 0.7302], ["La", 0.0865, 0.175, 0.6572], ["O", 0.0096, 0.4983, 0.6243], ["O", 0.194, 0.6895, 0.6863], ["Y", 0.7585, 0.8195, 0.7896], ["O", 0.1814, 0.3603, 0.6246], ["La", 0.1425, 0.4491, 0.8566], ["Y", 0.0266, 0.5036, 0.7141], ["La", 0.1163, 0.6883, 0.9336], ["O", 0.9864, 0.4861, 0.9641], ["O", 0.9001, 0.5826, 0.9062], ["N", 0.6407, 0.1169, 0.8367], ["O", 0.33, 0.6671, 0.841], ["O", 0.3523, 0.8733, 0.8028], ["O", 0.3518, 0.1053, 0.7632], ["O", 0.02, 0.4354, 0.7962], ["N", 0.8319, 0.1463, 0.9605], ["Y", 0.0213, 0.2365, 0.7834], ["O", 0.6711, 0.3331, 0.6256], ["O", 0.9308, 0.7673, 0.7868], ["La", 0.527, 0.3347, 0.8707], ["O", 0.023, 0.1973, 0.8329], ["O", 0.9767, 0.9785, 0.6261], ["O", 0.3462, 0.1556, 0.8293], ["O", 0.9142, 0.2912, 0.7337], ["O", 0.6061, 0.0661, 0.7323], ["La", 0.5366, 0.6181, 0.7269], ["O", 0.8686, 0.717, 0.6825], ["O", 0.3079, 0.1789, 0.9673], ["O", 0.9439, 0.0455, 0.8983], ["Y", 0.7809, 0.8281, 0.6559], ["La", 0.4572, 0.3664, 0.7984], ["Y", 0.002, 0.6493, 0.6531], ["La", 0.1846, 0.9461, 0.7971], ["O", 0.5469, 0.2204, 0.6828], ["Y", 0.7925, 0.3417, 0.8235], ["O", 0.2455, 0.3865, 0.6868], ["O", 0.6849, 0.4681, 0.8316], ["La", 0.8842, 0.6703, 0.8609], ["O", 0.6927, 0.3257, 0.779], ["N", 0.8748, 0.7149, 0.9622], ["O", 0.4198, 0.7322, 0.7452], ["La", 0.2915, 0.6276, 0.7872], ["O", 0.7533, 0.8138, 0.7399], ["O", 0.7641, 0.8213, 0.8372], ["O", 0.5629, 0.8463, 0.8781], ["O", 0.7856, 0.0398, 0.7819], ["La", 0.3393, 0.5701, 0.6536], ["O", 0.316, 0.243, 0.9026], ["Y", 0.285, 0.4227, 0.936], ["O", 0.1132, 0.8897, 0.8498], ["Y", 0.6712, 0.3085, 0.7275], ["La", 0.8443, 0.3161, 0.9291], ["O", 0.6342, 0.8191, 0.624], ["O", 0.6654, 0.3367, 0.963], ["O", 0.0309, 0.0769, 0.75], ["O", 0.1872, 0.8743, 0.9648], ["La", 0.156, 0.1186, 0.8641], ["La", 0.5147, 0.839, 0.9319], ["O", 0.8194, 0.6575, 0.6262], ["La", 0.3914, 0.9056, 0.8567], ["N", 0.1724, 0.8248, 0.6277], ["La", 0.3312, 0.8632, 0.7253], ["La", 0.7841, 0.0262, 0.8583], ["La", 0.7312, 0.1889, 0.6581], ["La", 0.6226, 0.4532, 0.6617], ["O", 0.8571, 0.4231, 0.6806], ["O", 0.5603, 0.6531, 0.678], ["O", 0.9602, 0.505, 0.8506], ["Y", 0.9246, 0.5661, 0.7756], ["O", 0.3303, 0.8833, 0.9067], ["O", 0.3152, 0.1709, 0.6271], ["O", 0.8675, 0.1701, 0.6241], ["O", 0.1792, 0.0166, 0.6973], ["O", 0.6156, 0.239, 0.9044], ["La", 0.9693, 0.8224, 0.7247], ["La", 0.5687, 0.0614, 0.7847], ["O", 0.5158, 0.0151, 0.6268], ["O", 0.6849, 0.8353, 0.9631], ["La", 0.7005, 0.5546, 0.9352], ["O", 0.5223, 0.3966, 0.7283], ["N", 0.3261, 0.6502, 0.9574], ["La", 0.4064, 0.1082, 0.9343], ["O", 0.1335, 0.2916, 0.9659], ["O", 0.1341, 0.443, 0.9053], ["La", 0.9405, 0.0153, 0.9467], ["O", 0.6304, 0.5819, 0.8848], ["La", 0.3286, 0.0085, 0.6565], ["O", 0.4908, 0.499, 0.6257], ["O", 0.2593, 0.3695, 0.7729], ["La", 0.2669, 0.2189, 0.7292]]}, "definitions": "The barrier for holes is the channel's valence edge less the insulator's, and that for electrons is the insulator's conduction edge less the channel's. By our own rule, the glass's valence edge passes over one filled level for every 20 anions, which in oxides usually puts it 0.2 to 0.7 eV under the highest, and with nitrogen can put it further. Its conduction edge passes over up to as many empty levels that are spread over fewer than ten atoms.", "notes_on_the_results": {"caveats": ["Half or more of this design's stacks partly crystallised, so its mean barriers aren't those of a wholly amorphous insulator."]}, "run_times": ["r²SCAN and HSE06 on the channel's crystal (8 atoms): 8 s on 16 vCPUs (Intel Xeon).", "melt, quench and vibrations of the glass with PET-MAD, 6 runs (97 atoms): 717 to 2,381 s each on 4 vCPUs (AMD EPYC, Intel Xeon).", "r²SCAN relaxation of the glass in the DFT code, 6 runs (97 atoms): 294 to 892 s each on 16 vCPUs (AMD EPYC, Intel Xeon).", "levels of the glass in the DFT code, once with HSE06 and twice with dielectric-dependent PBE0, 6 runs (97 atoms): 298 to 905 s each on 16 vCPUs (AMD EPYC, Intel Xeon).", "melt and quench of the insulator on the channel with PET-MAD, 10 runs (267 atoms): 892 to 1,541 s each on 16 vCPUs (AMD EPYC, Intel Xeon).", "r²SCAN relaxation of the stack in the DFT code, 10 runs (363 atoms): 247 to 696 s each on 16 vCPUs (AMD EPYC, Intel Xeon)."]}